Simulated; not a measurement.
{"formula": "Ag2Ga2SeS3", "space_group": "C2", "property": "pair of antisites", "of": {"defect": "Ag and Ga on each other's sites", "charge": 0}, "method": {"name": "r²SCAN supercell, relaxed in a fixed cell", "program": "dft", "known_error": "It wasn't checked against measurement; in our tests larger cells changed it by up to 0.52 eV, and may change it by more where the two atoms aren't neighbours or leave their sites."}, "notes": ["Two nearby atoms of unlike elements, from among Ag and Ga, were exchanged in a supercell of 64 atoms that repeats every 11.8 Å, and all atoms were relaxed in the fixed cell.", "Only the neutral defect was calculated, though in a crystal with a gap a charged one may cost less.", "The remaining notes are on the crystal's structure and ground state.", "r²SCAN puts Cu's and Ag's filled d levels too high, so such a compound's gap is typically 0.6 to 1.1 eV too narrow, and can close."], "values": {"energy_to_exchange_two_nearby_atoms_eV": 1.62}, "structure": {"cell": {"a": 11.988, "b": 5.763, "c": 5.877, "beta": 118.54}, "sites": [["Ag", "4c", 0.135, 0, 0.871], ["Ga", "4c", 0.126, 0.4825, 0.3803], ["Se", "2a", 0, 0.7101, 0], ["S", "2b", 0, 0.2732, 0.5], ["S", "4c", 0.249, 0.2322, 0.2919]], "relaxed_in": "r²SCAN", "starting_structure": "a calculated one from the Materials Project"}, "ground_state": {"method": "r²SCAN", "program": "dft", "energy_above_hull_meV_per_atom": 3, "magnetic_order": "none"}, "notes_on_the_results": {"notes": ["The cheapest pair is Ag–Ga (4.11 Å), whose exchange takes 1.62 eV.", "The mean distance to the atoms that were nearest to each site goes from 2.58 to 2.36 Å with Ga on Ag's site (1 Se and 3 S, which end at 2.26 to 2.48 Å) and from 2.32 to 2.53 Å with Ag on Ga's site (1 Se and 3 S, which end at 2.46 to 2.67 Å).", "The crystal's gap in r²SCAN is 1.39 eV, and the swap leaves no level deep in it, and no free electrons or holes. Its filled levels lie up to about 0.3 eV above the valence band.", "A learned potential (PET-OMat) gave DFT its first guesses, and found no other low minimum by pushing the atoms around this pair, leaving aside any in which it goes back. Also relaxed: Ag–Ga (3.97 Å), 0.07 eV higher; Ag–Ga (4.26 Å), 0.10 eV higher; Ag–Ga (3.91 Å), 0.11 eV higher; Ag–Ga (3.80 Å), 0.14 eV higher; Ag–Ga (4.06 Å), 0.14 eV higher; Ag–Ga (3.94 Å), 0.15 eV higher."]}, "run_times": {"this_property": ["The learned potential PET-OMat, relaxations of a supercell with an antisite pair (64 atoms, 7 defect positions): 82 s on 16 vCPUs (AMD EPYC).", "r²SCAN relaxation in a fixed cell, 8 runs (64 atoms, 5 k-points): from 33 s to 45 s (both of those: 5 steps) on 16 vCPUs (AMD EPYC), summing to 5.3 min.", "r²SCAN single point, 20 runs (64 atoms): from 34 s (5 k-points, spin-polarised) to 67 s (20 k-points) on 16 vCPUs, summing to 16 min.", "r²SCAN single point, 2 runs (8 atoms): 9 s (40 k-points) and 31 s (160 k-points) on 4 vCPUs (AMD EPYC).", "Together these used 6.0 vCPU-hours.", "Its runs, timed or not, include those on the perfect crystal."]}}